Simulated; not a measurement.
{"formula": "Cs2KIrF6", "space_group": "Fm-3m", "property": "relaxed structure and formation energy", "method": {"name": "r²SCAN", "program": "our DFT code", "known_error": "On oxides and halides in our tests, it missed measured formation enthalpies by 0.07 eV per atom and volumes by 1% on average. Its competing phases and elements may have used any of our builds. Put on one zero, their energies agreed within 0.13 meV per atom in nine of ten, but about one magnetic run in fifty ended in another state."}, "notes": ["A learned potential took the relaxation's first steps, and DFT finished it. No distortion of lower symmetry was looked for, except any that an order of spins or orbitals brings, so the crystal may be unstable against one.", "The values with spin–orbit coupling rest on a further run, with no atom moved. All the others leave it out. In our tests on six compounds, our DFT code and VASP differed by 0.01 eV per atom on average in the coupling's effect on the formation energy.", "The hull is built from a list of measured and predicted phases of these elements, in the same method. Most of those were relaxed by a learned potential and then loosely by DFT, which in a few left the potential's cell as it was.", "In our tests the cohesive energies of 22 transition metals missed by 0.4 eV per atom on average, and a compound carries its elements' errors in proportion.", "The formation energy is relative to bcc Cs, bcc K, fcc Ir and F₂ molecules.", "Our list of phases has no other structure of this formula, so none was compared.", "In our tests on compounds of Rh, Ir, Pd, Pt or Au with oxygen or a halogen, the gap in r²SCAN was typically 30 to 50% narrower than HSE06's, which may itself be too wide.", "With spin–orbit coupling a gap in r²SCAN is usually too narrow, so it needn't be nearer the real one than the gap without."], "values": {"formation_energy_eV_per_atom": -2.554, "energy_above_hull_meV_per_atom": 0, "cohesive_energy_eV_per_atom": 4.02, "band_gap_eV": 3.07, "gap_is_direct": true, "least_direct_gap_eV": 3.07, "density_g_per_cm3": 5.39, "volume_Å3_per_atom": 18.84, "magnetic_order": "none", "formation_energy_with_spin_orbit_eV_per_atom": -2.565, "band_gap_with_spin_orbit_eV": 2.75, "least_direct_gap_with_spin_orbit_eV": 2.75, "dimensions_of_bonding": 3, "is_polar": false, "nearest_neighbours_Å": {"Ir–F": 2.02, "K–F": 2.53, "Cs–F": 3.23}, "neighbours": {"Cs": "12 F at 3.23 Å [CsF₁₂ cuboctahedron]", "K": "6 F at 2.53 Å [KF₆ octahedron]", "Ir": "6 F at 2.02 Å [IrF₆ octahedron]", "F": "1 Ir at 2.02 Å, 1 K at 2.53 Å and 4 Cs at 3.23 Å"}, "shortest_distances_of_other_pairs_Å": {"Cs–K": 3.94, "Cs–Ir": 3.94}, "lowest_mixture_of_other_formulas": [{"formula": "Cs3IrF7", "space_group": "P4/mbm", "share_of_atoms": 0.55, "formation_energy_eV_per_atom": -2.521, "structure_is_from": "Alexandria"}, {"formula": "Cs2IrF6", "space_group": "P-3m1", "share_of_atoms": 0.225, "formation_energy_eV_per_atom": -2.447, "structure_is_from": "the Materials Project"}, {"formula": "KF", "space_group": "Fm-3m", "share_of_atoms": 0.2, "formation_energy_eV_per_atom": -2.929, "structure_is_from": "the Materials Project"}, {"formula": "Ir", "share_of_atoms": 0.025}], "energy_above_that_mixture_meV_per_atom": -31}, "structure": {"cell": {"a": 9.1}, "sites": [["Cs", "8c", 0.25, 0.25, 0.25], ["K", "4a", 0, 0, 0], ["Ir", "4b", 0.5, 0.5, 0.5], ["F", "24e", 0.2782, 0, 0]], "relaxed_in": "r²SCAN", "before_relaxation": {"source": "a calculated one from the Alexandria database", "space_group": "Fm-3m", "cell": {"a": 9.253}, "sites": [["Cs", "8c", 0.25, 0.25, 0.25], ["K", "4a", 0, 0, 0], ["Ir", "4b", 0.5, 0.5, 0.5], ["F", "24e", 0.2789, 0, 0]]}}, "notes_on_the_results": {"notes": ["The relaxed crystal is itself among the listed phases, one from Alexandria.", "No moments survive from a start with parallel spins.", "The band gap is direct, at X. The valence bands are as high at W, to within 0.01 eV."]}, "run_times": {"relaxation_and_ground_state": ["The learned potential PET-MAD, first guess at the structure, which DFT may not use (10 atoms): 11 s on 4 vCPUs (Intel Xeon).", "Our DFT code, r²SCAN single point, 3 runs (10 atoms): from 4 s (6×6×6 k-mesh) to 9 s (4×4×4 k-mesh, spin-polarised) on 4 vCPUs (Intel Xeon), summing to 18 s.", "Our DFT code, r²SCAN relaxation (10 atoms, 4×4×4 k-mesh, 3 steps): 6 s on 4 vCPUs (Intel Xeon).", "Our DFT code, r²SCAN single point with band energies, 3 runs (10 atoms, 4×4×4 k-mesh): from 6 s (bands at 17 k-points) to 8 s (bands at 33 k-points) on 4 vCPUs (Intel Xeon), summing to 20 s.", "Our DFT code, r²SCAN+SOC single point with band energies (10 atoms, 3×3×3 k-mesh, bands at 8 k-points): 8 s on 4 vCPUs (AMD EPYC).", "Our DFT code, r²SCAN+SOC single point with band energies (10 atoms, 3×3×3 k-mesh, with a search for the band edges over many further k-points): 5 s on 16 vCPUs (AMD EPYC).", "Together these used 5.5 vCPU-minutes."]}}